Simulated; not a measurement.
{"material": "amorphous La₀.₈Y₀.₂O₁.₅ on 4H-SiC", "family": "amorphous insulators on GaN and silicon carbide", "design": {"channel": "4H-SiC", "host": "La", "guest": "Y", "share": 0.2, "nitrogen": 0}, "what": "one periodic stack of partly crystallised La₀.₈Y₀.₂O₁.₅ and 4H-SiC(0001), with two interfaces", "formula": "La27Y7C120H24O63Si120", "method": "Quenched from the melt with the learned potential PET-MAD, and partly relaxed in r²SCAN with the channel's inner planes held. The barriers use this stack's line-up, HSE06 edges for the channel, and dielectric-dependent PBE0 edges for the vibrating glass. The channel is two mirrored halves, whose backs are capped with hydrogen and face each other across a gap.", "check_against_measurements": {"summary": "Barriers for holes were compared with 18 photoemission values from three groups, mostly of simple oxides on GaN. A change of insulator within one group's values was 0.63 eV off, against 1.03 eV for predicting no change, but among the metal oxides alone it was hardly better than predicting no change. Barriers for electrons failed the same check (1.6 eV off, no better than no change), and oxynitrides, the interface's own dipole and the other properties are unchecked.", "properties": {"barrier for holes": {"bar": "missed, with an error in a change of 0.63 eV, where 0.5 was allowed and predicting no change gives 1.03", "least_change_taken_as_resolved": "0.65 eV"}}, "failed": {"barrier for electrons": "an error in a change of 1.63 eV, against a bar of 0.50 and 1.60 for predicting no change"}}, "known_limit": "Against 12 measured cases on GaN and SiC, ten of this method's conduction edges were within about 0.8 eV, as often high as low. MgO's was about 3 eV too low, and that of an oxide of Al and Ti 1.5 eV too high. So a change in the barrier for electrons between insulators was no better than predicting none.", "caveats": ["By our own rule, a cell is partly crystallised if its cations' strongest Bragg peak is over half a perfect crystal's. Glassy ones have 0.15 to 0.4 of it, and some lie between.", "The hybrid's gaps of these glasses can miss those of real films by about 2 eV either way. Silica's is 9.9 eV against a measured 8.9 (Afanas'ev and Stesmans, 2000), and MgO's barriers on GaN are 2.3 eV for holes and 0.1 for electrons, against a measured 1.2 and 2.8 (Supardan and colleagues, 2019)."], "caution": "Some of these results are doubtful; see the notes after them.", "quench_ps": 13.8, "partly_crystallised": true, "strongest_bragg_peak_of_the_cations": 0.515, "barriers_ev": {"electrons": -0.111, "holes": 2.198}, "r2scan_gap_at_one_k_point_ev": 0.989, "largest_force_left_ev_angstrom": 0.468, "structure_from_learned_potential": {"lattice_angstrom": [[9.228, 5.328, 0.0], [-9.228, 5.328, 0.0], [0.0, 0.0, 46.093]], "sites_fractional": [["Si", 0.9966, 0.4945, 0.5947], ["Si", 0.1693, 0.8448, 0.5936], ["Si", 0.9996, 0.0013, 0.5937], ["Si", 0.171, 0.3354, 0.5951], ["Si", 0.3311, 0.6702, 0.5955], ["Si", 0.3407, 0.1734, 0.5937], ["Si", 0.5039, 0.5023, 0.5962], ["Si", 0.6646, 0.8339, 0.597], ["Si", 0.4965, 0.0031, 0.5932], ["Si", 0.6697, 0.3337, 0.5952], ["Si", 0.8378, 0.669, 0.5967], ["Si", 0.8255, 0.1614, 0.5952], ["C", 0.164, 0.6689, 0.5821], ["C", 0.3342, 0.0052, 0.5793], ["C", 0.1692, 0.1687, 0.5812], ["C", 0.3361, 0.5038, 0.5821], ["C", 0.4996, 0.8344, 0.5818], ["C", 0.5053, 0.3391, 0.5807], ["C", 0.6694, 0.6696, 0.5829], ["C", 0.8301, 0.9983, 0.5815], ["C", 0.6658, 0.1671, 0.5803], ["C", 0.8347, 0.5019, 0.5816], ["C", 0.9991, 0.8349, 0.5806], ["C", 0.999, 0.3289, 0.5817], ["Si", 0.166, 0.667, 0.5404], ["Si", 0.3334, 0.001, 0.5392], ["Si", 0.1671, 0.1671, 0.54], ["Si", 0.334, 0.5007, 0.5405], ["Si", 0.5002, 0.8331, 0.5404], ["Si", 0.5012, 0.3347, 0.54], ["Si", 0.6672, 0.6673, 0.5409], ["Si", 0.8321, 0.9993, 0.5402], ["Si", 0.6667, 0.167, 0.5398], ["Si", 0.8334, 0.5006, 0.5404], ["Si", 0.9994, 0.8331, 0.5399], ["Si", 0.9996, 0.3322, 0.5403], ["C", 0.1667, 0.5, 0.5264], ["C", 0.3333, 0.8333, 0.5264], ["C", 0.1667, 1.0, 0.5264], ["C", 0.3333, 0.3333, 0.5264], ["C", 0.5, 0.6667, 0.5264], ["C", 0.5, 0.1667, 0.5264], ["C", 0.6667, 0.5, 0.5264], ["C", 0.8333, 0.8333, 0.5264], ["C", 0.6667, 1.0, 0.5264], ["C", 0.8333, 0.3333, 0.5264], ["C", 0.0, 0.6667, 0.5264], ["C", 0.0, 0.1667, 0.5264], ["Si", 0.1667, 0.5, 0.4853], ["Si", 0.3333, 0.8333, 0.4853], ["Si", 0.1667, 1.0, 0.4853], ["Si", 0.3333, 0.3333, 0.4853], ["Si", 0.5, 0.6667, 0.4853], ["Si", 0.5, 0.1667, 0.4853], ["Si", 0.6667, 0.5, 0.4853], ["Si", 0.8333, 0.8333, 0.4853], ["Si", 0.6667, 1.0, 0.4853], ["Si", 0.8333, 0.3333, 0.4853], ["Si", 0.0, 0.6667, 0.4853], ["Si", 0.0, 0.1667, 0.4853], ["C", 0.1667, 0.6667, 0.4716], ["C", 0.3333, 0.0, 0.4716], ["C", 0.1667, 0.1667, 0.4716], ["C", 0.3333, 0.5, 0.4716], ["C", 0.5, 0.8333, 0.4716], ["C", 0.5, 0.3333, 0.4716], ["C", 0.6667, 0.6667, 0.4716], ["C", 0.8333, 0.0, 0.4716], ["C", 0.6667, 0.1667, 0.4716], ["C", 0.8333, 0.5, 0.4716], ["C", 0.0, 0.8333, 0.4716], ["C", 0.0, 0.3333, 0.4716], ["Si", 0.1667, 0.6667, 0.4307], ["Si", 0.3333, 0.0, 0.4307], ["Si", 0.1667, 0.1667, 0.4307], ["Si", 0.3333, 0.5, 0.4307], ["Si", 0.5, 0.8333, 0.4307], ["Si", 0.5, 0.3333, 0.4307], ["Si", 0.6667, 0.6667, 0.4307], ["Si", 0.8333, 0.0, 0.4307], ["Si", 0.6667, 0.1667, 0.4307], ["Si", 0.8333, 0.5, 0.4307], ["Si", 0.0, 0.8333, 0.4307], ["Si", 0.0, 0.3333, 0.4307], ["C", 1.0, 0.5, 0.4171], ["C", 0.1667, 0.8333, 0.4171], ["C", 0.0, 0.0, 0.4171], ["C", 0.1667, 0.3333, 0.4171], ["C", 0.3333, 0.6667, 0.4171], ["C", 0.3333, 0.1667, 0.4171], ["C", 0.5, 0.5, 0.4171], ["C", 0.6667, 0.8333, 0.4171], ["C", 0.5, 1.0, 0.4171], ["C", 0.6667, 0.3333, 0.4171], ["C", 0.8333, 0.6667, 0.4171], ["C", 0.8333, 0.1667, 0.4171], ["Si", 1.0, 0.5, 0.376], ["Si", 0.1667, 0.8333, 0.376], ["Si", 0.0, 0.0, 0.376], ["Si", 0.1667, 0.3333, 0.376], ["Si", 0.3333, 0.6667, 0.376], ["Si", 0.3333, 0.1667, 0.376], ["Si", 0.5, 0.5, 0.376], ["Si", 0.6667, 0.8333, 0.376], ["Si", 0.5, 1.0, 0.376], ["Si", 0.6667, 0.3333, 0.376], ["Si", 0.8333, 0.6667, 0.376], ["Si", 0.8333, 0.1667, 0.376], ["C", 0.1667, 0.6667, 0.3624], ["C", 0.3333, 0.0, 0.3624], ["C", 0.1667, 0.1667, 0.3624], ["C", 0.3333, 0.5, 0.3624], ["C", 0.5, 0.8333, 0.3624], ["C", 0.5, 0.3333, 0.3624], ["C", 0.6667, 0.6667, 0.3624], ["C", 0.8333, 0.0, 0.3624], ["C", 0.6667, 0.1667, 0.3624], ["C", 0.8333, 0.5, 0.3624], ["C", 0.0, 0.8333, 0.3624], ["C", 0.0, 0.3333, 0.3624], ["H", 0.1667, 0.6667, 0.3391], ["H", 0.3333, 0.0, 0.3391], ["H", 0.1667, 0.1667, 0.3391], ["H", 0.3333, 0.5, 0.3391], ["H", 0.5, 0.8333, 0.3391], ["H", 0.5, 0.3333, 0.3391], ["H", 0.6667, 0.6667, 0.3391], ["H", 0.8333, 0.0, 0.3391], ["H", 0.6667, 0.1667, 0.3391], ["H", 0.8333, 0.5, 0.3391], ["H", 0.0, 0.8333, 0.3391], ["H", 0.0, 0.3333, 0.3391], ["Si", 0.0011, 0.5024, 0.0007], ["Si", 0.1649, 0.8363, 0.001], ["Si", 0.001, 0.0029, 0.0051], ["Si", 0.169, 0.3331, 0.0002], ["Si", 0.3338, 0.6668, 0.9982], ["Si", 0.3322, 0.165, 0.9985], ["Si", 0.4988, 0.4975, 0.9995], ["Si", 0.6708, 0.8398, 0.9995], ["Si", 0.5001, 0.0013, 0.9988], ["Si", 0.6667, 0.3341, 0.9975], ["Si", 0.834, 0.6709, 0.9985], ["Si", 0.842, 0.1737, 0.0003], ["C", 0.1689, 0.6698, 0.0134], ["C", 0.3341, 0.0013, 0.0135], ["C", 0.17, 0.1684, 0.0146], ["C", 0.3346, 0.5017, 0.0133], ["C", 0.5006, 0.8343, 0.0127], ["C", 0.4998, 0.3315, 0.0128], ["C", 0.6667, 0.6688, 0.0125], ["C", 0.8339, 0.0036, 0.0148], ["C", 0.6691, 0.1687, 0.0124], ["C", 0.8321, 0.5023, 0.0127], ["C", 0.9978, 0.8329, 0.0149], ["C", 0.005, 0.3381, 0.0146], ["Si", 0.1676, 0.6672, 0.0544], ["Si", 0.334, 0.0006, 0.0543], ["Si", 0.1675, 0.167, 0.0552], ["Si", 0.3336, 0.5007, 0.0542], ["Si", 0.4998, 0.8332, 0.054], ["Si", 0.5001, 0.3327, 0.0539], ["Si", 0.6666, 0.6668, 0.054], ["Si", 0.8332, 0.0005, 0.0553], ["Si", 0.6669, 0.1673, 0.0538], ["Si", 0.8324, 0.5002, 0.054], ["Si", 0.9993, 0.8329, 0.0553], ["Si", 0.0009, 0.3343, 0.0548], ["C", 0.1667, 0.5, 0.0682], ["C", 0.3333, 0.8333, 0.0682], ["C", 0.1667, 1.0, 0.0682], ["C", 0.3333, 0.3333, 0.0682], ["C", 0.5, 0.6667, 0.0682], ["C", 0.5, 0.1667, 0.0682], ["C", 0.6667, 0.5, 0.0682], ["C", 0.8333, 0.8333, 0.0682], ["C", 0.6667, 1.0, 0.0682], ["C", 0.8333, 0.3333, 0.0682], ["C", 0.0, 0.6667, 0.0682], ["C", 0.0, 0.1667, 0.0682], ["Si", 0.1667, 0.5, 0.1093], ["Si", 0.3333, 0.8333, 0.1093], ["Si", 0.1667, 1.0, 0.1093], ["Si", 0.3333, 0.3333, 0.1093], ["Si", 0.5, 0.6667, 0.1093], ["Si", 0.5, 0.1667, 0.1093], ["Si", 0.6667, 0.5, 0.1093], ["Si", 0.8333, 0.8333, 0.1093], ["Si", 0.6667, 1.0, 0.1093], ["Si", 0.8333, 0.3333, 0.1093], ["Si", 0.0, 0.6667, 0.1093], ["Si", 0.0, 0.1667, 0.1093], ["C", 0.1667, 0.6667, 0.1229], ["C", 0.3333, 0.0, 0.1229], ["C", 0.1667, 0.1667, 0.1229], ["C", 0.3333, 0.5, 0.1229], ["C", 0.5, 0.8333, 0.1229], ["C", 0.5, 0.3333, 0.1229], ["C", 0.6667, 0.6667, 0.1229], ["C", 0.8333, 0.0, 0.1229], ["C", 0.6667, 0.1667, 0.1229], ["C", 0.8333, 0.5, 0.1229], ["C", 0.0, 0.8333, 0.1229], ["C", 0.0, 0.3333, 0.1229], ["Si", 0.1667, 0.6667, 0.1639], ["Si", 0.3333, 0.0, 0.1639], ["Si", 0.1667, 0.1667, 0.1639], ["Si", 0.3333, 0.5, 0.1639], ["Si", 0.5, 0.8333, 0.1639], ["Si", 0.5, 0.3333, 0.1639], ["Si", 0.6667, 0.6667, 0.1639], ["Si", 0.8333, 0.0, 0.1639], ["Si", 0.6667, 0.1667, 0.1639], ["Si", 0.8333, 0.5, 0.1639], ["Si", 0.0, 0.8333, 0.1639], ["Si", 0.0, 0.3333, 0.1639], ["C", 1.0, 0.5, 0.1774], ["C", 0.1667, 0.8333, 0.1774], ["C", 0.0, 0.0, 0.1774], ["C", 0.1667, 0.3333, 0.1774], ["C", 0.3333, 0.6667, 0.1774], ["C", 0.3333, 0.1667, 0.1774], ["C", 0.5, 0.5, 0.1774], ["C", 0.6667, 0.8333, 0.1774], ["C", 0.5, 1.0, 0.1774], ["C", 0.6667, 0.3333, 0.1774], ["C", 0.8333, 0.6667, 0.1774], ["C", 0.8333, 0.1667, 0.1774], ["Si", 1.0, 0.5, 0.2185], ["Si", 0.1667, 0.8333, 0.2185], ["Si", 0.0, 0.0, 0.2185], ["Si", 0.1667, 0.3333, 0.2185], ["Si", 0.3333, 0.6667, 0.2185], ["Si", 0.3333, 0.1667, 0.2185], ["Si", 0.5, 0.5, 0.2185], ["Si", 0.6667, 0.8333, 0.2185], ["Si", 0.5, 1.0, 0.2185], ["Si", 0.6667, 0.3333, 0.2185], ["Si", 0.8333, 0.6667, 0.2185], ["Si", 0.8333, 0.1667, 0.2185], ["C", 0.1667, 0.6667, 0.2322], ["C", 0.3333, 0.0, 0.2322], ["C", 0.1667, 0.1667, 0.2322], ["C", 0.3333, 0.5, 0.2322], ["C", 0.5, 0.8333, 0.2322], ["C", 0.5, 0.3333, 0.2322], ["C", 0.6667, 0.6667, 0.2322], ["C", 0.8333, 0.0, 0.2322], ["C", 0.6667, 0.1667, 0.2322], ["C", 0.8333, 0.5, 0.2322], ["C", 0.0, 0.8333, 0.2322], ["C", 0.0, 0.3333, 0.2322], ["H", 0.1667, 0.6667, 0.2554], ["H", 0.3333, 0.0, 0.2554], ["H", 0.1667, 0.1667, 0.2554], ["H", 0.3333, 0.5, 0.2554], ["H", 0.5, 0.8333, 0.2554], ["H", 0.5, 0.3333, 0.2554], ["H", 0.6667, 0.6667, 0.2554], ["H", 0.8333, 0.0, 0.2554], ["H", 0.6667, 0.1667, 0.2554], ["H", 0.8333, 0.5, 0.2554], ["H", 0.0, 0.8333, 0.2554], ["H", 0.0, 0.3333, 0.2554], ["O", 0.6295, 0.4487, 0.8155], ["O", 0.3352, 0.3271, 0.6821], ["Y", 0.9154, 0.0639, 0.7257], ["La", 0.118, 0.5109, 0.7356], ["O", 0.4398, 0.1282, 0.6942], ["O", 0.079, 0.6333, 0.91], ["La", 0.7014, 0.0838, 0.9303], ["O", 0.0731, 0.7548, 0.8124], ["O", 0.663, 0.8368, 0.6338], ["O", 0.6882, 0.859, 0.9643], ["O", 0.8673, 0.3305, 0.9123], ["O", 0.1281, 0.7381, 0.7488], ["O", 0.6748, 0.3286, 0.6301], ["O", 0.667, 0.3378, 0.9618], ["La", 0.0764, 0.7467, 0.8651], ["La", 0.438, 0.3132, 0.9249], ["La", 0.1056, 0.4205, 0.9309], ["O", 0.871, 0.5173, 0.854], ["O", 0.4543, 0.0129, 0.8203], ["O", 0.9883, 0.1012, 0.6811], ["O", 0.8805, 0.7943, 0.8617], ["La", 0.0182, 0.9063, 0.7839], ["La", 0.2864, 0.763, 0.7962], ["O", 0.0471, 0.8206, 0.6879], ["Y", 0.842, 0.8429, 0.6599], ["O", 0.8668, 0.1797, 0.9658], ["La", 0.3056, 0.2885, 0.7308], ["O", 0.9916, 0.475, 0.6302], ["O", 0.3937, 0.5522, 0.7358], ["La", 0.5406, 0.5521, 0.7813], ["La", 0.5397, 0.8101, 0.732], ["O", 0.7507, 0.0165, 0.8427], ["O", 0.0006, 0.5029, 0.9656], ["La", 0.0015, 0.9421, 0.9386], ["O", 0.1401, 0.0297, 0.7393], ["La", 0.6811, 0.5573, 0.8607], ["O", 0.4561, 0.9672, 0.7529], ["O", 0.9971, 0.001, 0.6292], ["La", 0.2896, 0.8403, 0.9308], ["O", 0.598, 0.1277, 0.8855], ["La", 0.4003, 0.2224, 0.8215], ["O", 0.3196, 0.1584, 0.9632], ["La", 0.5898, 0.9933, 0.6648], ["La", 0.8592, 0.653, 0.7226], ["O", 0.1149, 0.0813, 0.8214], ["O", 0.5245, 0.7733, 0.7854], ["La", 0.8826, 0.5132, 0.7962], ["O", 0.8333, 0.2739, 0.8075], ["O", 0.3316, 0.6633, 0.9624], ["La", 0.364, 0.5451, 0.6657], ["O", 0.8059, 0.1467, 0.631], ["O", 0.8458, 0.6886, 0.9628], ["La", 0.633, 0.2488, 0.7306], ["La", 0.0603, 0.2709, 0.7979], ["O", 0.6608, 0.5175, 0.9107], ["O", 0.4838, 0.3112, 0.7624], ["O", 0.8729, 0.0251, 0.7747], ["O", 0.494, 0.4891, 0.9642], ["O", 0.5003, 0.8394, 0.9093], ["O", 0.3218, 0.6738, 0.6312], ["La", 0.5122, 0.9131, 0.8617], ["O", 0.8522, 0.6801, 0.6326], ["O", 0.1489, 0.8455, 0.9662], ["Y", 0.5407, 0.3442, 0.661], ["O", 0.7568, 0.8203, 0.7071], ["O", 0.1718, 0.3197, 0.9655], ["O", 0.1801, 0.3395, 0.6311], ["O", 0.3273, 0.4032, 0.8102], ["O", 0.8053, 0.6771, 0.7706], ["O", 0.4944, 0.9986, 0.9635], ["O", 0.4827, 0.0052, 0.6281], ["O", 0.3816, 0.8026, 0.6956], ["Y", 0.8453, 0.5102, 0.9338], ["O", 0.0503, 0.2826, 0.8565], ["La", 0.1126, 0.6809, 0.6571], ["O", 0.1547, 0.9404, 0.9047], ["La", 0.546, 0.6747, 0.9318], ["O", 0.1231, 0.4792, 0.6845], ["O", 0.5075, 0.5018, 0.6323], ["O", 0.1161, 0.5118, 0.788], ["La", 0.2838, 0.4635, 0.8582], ["La", 0.1905, 0.0758, 0.6627], ["O", 0.3578, 0.188, 0.6289], ["Y", 0.9944, 0.2869, 0.6564], ["O", 0.8666, 0.4472, 0.7447], ["La", 0.8235, 0.2809, 0.8627], ["O", 0.8916, 0.0247, 0.9074], ["O", 0.4285, 0.342, 0.8648], ["O", 0.7228, 0.0868, 0.715], ["O", 0.6742, 0.4483, 0.7005], ["La", 0.6697, 0.0344, 0.7938], ["O", 0.0852, 0.2799, 0.745], ["Y", 0.2763, 0.9232, 0.7225], ["Y", 0.9461, 0.0239, 0.861], ["O", 0.3399, 0.4744, 0.908], ["O", 0.1775, 0.8725, 0.6287], ["O", 0.2893, 0.6973, 0.8482]]}, "structure_after_r2scan": {"lattice_angstrom": [[9.228, 5.328, 0.0], [-9.228, 5.328, 0.0], [0.0, 0.0, 46.093]], "sites_fractional": [["Si", 0.9945, 0.4936, 0.5953], ["Si", 0.1663, 0.8424, 0.5937], ["Si", 0.9978, 0.0005, 0.5933], ["Si", 0.1662, 0.3335, 0.5955], ["Si", 0.3298, 0.6687, 0.5952], ["Si", 0.3371, 0.1713, 0.5932], ["Si", 0.5009, 0.501, 0.5956], ["Si", 0.6622, 0.8332, 0.5954], ["Si", 0.4948, 0.0022, 0.5929], ["Si", 0.6679, 0.3324, 0.5948], ["Si", 0.8345, 0.6684, 0.5963], ["Si", 0.8247, 0.1607, 0.5947], ["C", 0.1623, 0.6677, 0.5823], ["C", 0.3316, 0.0032, 0.5793], ["C", 0.1667, 0.1682, 0.5811], ["C", 0.3327, 0.5015, 0.5821], ["C", 0.4972, 0.8337, 0.5813], ["C", 0.5028, 0.3373, 0.5807], ["C", 0.6664, 0.6681, 0.5823], ["C", 0.8292, 0.9978, 0.5809], ["C", 0.6643, 0.1661, 0.5802], ["C", 0.833, 0.5013, 0.5817], ["C", 0.9973, 0.8339, 0.5805], ["C", 0.9967, 0.3289, 0.5816], ["Si", 0.1655, 0.6667, 0.5405], ["Si", 0.3329, 0.0006, 0.5392], ["Si", 0.1667, 0.1671, 0.54], ["Si", 0.3333, 0.5001, 0.5406], ["Si", 0.4997, 0.8331, 0.5401], ["Si", 0.5009, 0.3344, 0.54], ["Si", 0.6668, 0.6668, 0.5406], ["Si", 0.8321, 0.9993, 0.54], ["Si", 0.6664, 0.1667, 0.5397], ["Si", 0.8333, 0.5006, 0.5405], ["Si", 0.9991, 0.8329, 0.5399], ["Si", 0.9992, 0.3321, 0.5404], ["C", 0.1667, 0.5, 0.5264], ["C", 0.3333, 0.8333, 0.5264], ["C", 0.1667, 1.0, 0.5264], ["C", 0.3333, 0.3333, 0.5264], ["C", 0.5, 0.6667, 0.5264], ["C", 0.5, 0.1667, 0.5264], ["C", 0.6667, 0.5, 0.5264], ["C", 0.8333, 0.8333, 0.5264], ["C", 0.6667, 1.0, 0.5264], ["C", 0.8333, 0.3333, 0.5264], ["C", 0.0, 0.6667, 0.5264], ["C", 0.0, 0.1667, 0.5264], ["Si", 0.1667, 0.5, 0.4853], ["Si", 0.3333, 0.8333, 0.4853], ["Si", 0.1667, 1.0, 0.4853], ["Si", 0.3333, 0.3333, 0.4853], ["Si", 0.5, 0.6667, 0.4853], ["Si", 0.5, 0.1667, 0.4853], ["Si", 0.6667, 0.5, 0.4853], ["Si", 0.8333, 0.8333, 0.4853], ["Si", 0.6667, 1.0, 0.4853], ["Si", 0.8333, 0.3333, 0.4853], ["Si", 0.0, 0.6667, 0.4853], ["Si", 0.0, 0.1667, 0.4853], ["C", 0.1667, 0.6667, 0.4716], ["C", 0.3333, 0.0, 0.4716], ["C", 0.1667, 0.1667, 0.4716], ["C", 0.3333, 0.5, 0.4716], ["C", 0.5, 0.8333, 0.4716], ["C", 0.5, 0.3333, 0.4716], ["C", 0.6667, 0.6667, 0.4716], ["C", 0.8333, 0.0, 0.4716], ["C", 0.6667, 0.1667, 0.4716], ["C", 0.8333, 0.5, 0.4716], ["C", 0.0, 0.8333, 0.4716], ["C", 0.0, 0.3333, 0.4716], ["Si", 0.1667, 0.6667, 0.4307], ["Si", 0.3333, 0.0, 0.4307], ["Si", 0.1667, 0.1667, 0.4307], ["Si", 0.3333, 0.5, 0.4307], ["Si", 0.5, 0.8333, 0.4307], ["Si", 0.5, 0.3333, 0.4307], ["Si", 0.6667, 0.6667, 0.4307], ["Si", 0.8333, 0.0, 0.4307], ["Si", 0.6667, 0.1667, 0.4307], ["Si", 0.8333, 0.5, 0.4307], ["Si", 0.0, 0.8333, 0.4307], ["Si", 0.0, 0.3333, 0.4307], ["C", 1.0, 0.5, 0.4171], ["C", 0.1667, 0.8333, 0.4171], ["C", 0.0, 0.0, 0.4171], ["C", 0.1667, 0.3333, 0.4171], ["C", 0.3333, 0.6667, 0.4171], ["C", 0.3333, 0.1667, 0.4171], ["C", 0.5, 0.5, 0.4171], ["C", 0.6667, 0.8333, 0.4171], ["C", 0.5, 1.0, 0.4171], ["C", 0.6667, 0.3333, 0.4171], ["C", 0.8333, 0.6667, 0.4171], ["C", 0.8333, 0.1667, 0.4171], ["Si", 1.0, 0.5, 0.376], ["Si", 0.1667, 0.8333, 0.376], ["Si", 0.0, 0.0, 0.376], ["Si", 0.1667, 0.3333, 0.376], ["Si", 0.3333, 0.6667, 0.376], ["Si", 0.3333, 0.1667, 0.376], ["Si", 0.5, 0.5, 0.376], ["Si", 0.6667, 0.8333, 0.376], ["Si", 0.5, 1.0, 0.376], ["Si", 0.6667, 0.3333, 0.376], ["Si", 0.8333, 0.6667, 0.376], ["Si", 0.8333, 0.1667, 0.376], ["C", 0.1667, 0.6667, 0.3624], ["C", 0.3333, 0.0, 0.3624], ["C", 0.1667, 0.1667, 0.3624], ["C", 0.3333, 0.5, 0.3624], ["C", 0.5, 0.8333, 0.3624], ["C", 0.5, 0.3333, 0.3624], ["C", 0.6667, 0.6667, 0.3624], ["C", 0.8333, 0.0, 0.3624], ["C", 0.6667, 0.1667, 0.3624], ["C", 0.8333, 0.5, 0.3624], ["C", 0.0, 0.8333, 0.3624], ["C", 0.0, 0.3333, 0.3624], ["H", 0.1667, 0.6667, 0.3391], ["H", 0.3333, 0.0, 0.3391], ["H", 0.1667, 0.1667, 0.3391], ["H", 0.3333, 0.5, 0.3391], ["H", 0.5, 0.8333, 0.3391], ["H", 0.5, 0.3333, 0.3391], ["H", 0.6667, 0.6667, 0.3391], ["H", 0.8333, 0.0, 0.3391], ["H", 0.6667, 0.1667, 0.3391], ["H", 0.8333, 0.5, 0.3391], ["H", 0.0, 0.8333, 0.3391], ["H", 0.0, 0.3333, 0.3391], ["Si", 0.0029, 0.4988, 0.999], ["Si", 0.1669, 0.8314, 0.0011], ["Si", 0.9987, 0.9987, 0.0098], ["Si", 0.1668, 0.3295, 0.0006], ["Si", 0.3364, 0.662, 0.9999], ["Si", 0.3292, 0.1593, 0.9979], ["Si", 0.4964, 0.4908, 0.999], ["Si", 0.6659, 0.8342, 0.9994], ["Si", 0.4931, 0.9933, 0.9997], ["Si", 0.6633, 0.3267, 0.9971], ["Si", 0.8309, 0.6662, 0.9975], ["Si", 0.8396, 0.1693, 0.9997], ["C", 0.1685, 0.665, 0.0133], ["C", 0.331, 0.9979, 0.014], ["C", 0.1676, 0.1639, 0.0146], ["C", 0.3335, 0.4954, 0.0138], ["C", 0.4997, 0.8311, 0.0138], ["C", 0.4975, 0.3258, 0.0124], ["C", 0.6645, 0.6642, 0.0121], ["C", 0.832, 0.9992, 0.0144], ["C", 0.6663, 0.1626, 0.0121], ["C", 0.8319, 0.4981, 0.0113], ["C", 0.9974, 0.8297, 0.0139], ["C", 0.0022, 0.3339, 0.0141], ["Si", 0.1676, 0.6662, 0.0543], ["Si", 0.3337, 0.0002, 0.0545], ["Si", 0.168, 0.167, 0.0557], ["Si", 0.3334, 0.4996, 0.0544], ["Si", 0.4996, 0.8325, 0.0544], ["Si", 0.4997, 0.3314, 0.0537], ["Si", 0.6655, 0.6653, 0.0537], ["Si", 0.832, 0.9999, 0.0557], ["Si", 0.6665, 0.1665, 0.0537], ["Si", 0.8321, 0.4991, 0.0533], ["Si", 0.9992, 0.8318, 0.0556], ["Si", 0.0003, 0.3343, 0.0545], ["C", 0.1667, 0.5, 0.0682], ["C", 0.3333, 0.8333, 0.0682], ["C", 0.1667, 1.0, 0.0682], ["C", 0.3333, 0.3333, 0.0682], ["C", 0.5, 0.6667, 0.0682], ["C", 0.5, 0.1667, 0.0682], ["C", 0.6667, 0.5, 0.0682], ["C", 0.8333, 0.8333, 0.0682], ["C", 0.6667, 1.0, 0.0682], ["C", 0.8333, 0.3333, 0.0682], ["C", 0.0, 0.6667, 0.0682], ["C", 0.0, 0.1667, 0.0682], ["Si", 0.1667, 0.5, 0.1093], ["Si", 0.3333, 0.8333, 0.1093], ["Si", 0.1667, 1.0, 0.1093], ["Si", 0.3333, 0.3333, 0.1093], ["Si", 0.5, 0.6667, 0.1093], ["Si", 0.5, 0.1667, 0.1093], ["Si", 0.6667, 0.5, 0.1093], ["Si", 0.8333, 0.8333, 0.1093], ["Si", 0.6667, 1.0, 0.1093], ["Si", 0.8333, 0.3333, 0.1093], ["Si", 0.0, 0.6667, 0.1093], ["Si", 0.0, 0.1667, 0.1093], ["C", 0.1667, 0.6667, 0.1229], ["C", 0.3333, 0.0, 0.1229], ["C", 0.1667, 0.1667, 0.1229], ["C", 0.3333, 0.5, 0.1229], ["C", 0.5, 0.8333, 0.1229], ["C", 0.5, 0.3333, 0.1229], ["C", 0.6667, 0.6667, 0.1229], ["C", 0.8333, 0.0, 0.1229], ["C", 0.6667, 0.1667, 0.1229], ["C", 0.8333, 0.5, 0.1229], ["C", 0.0, 0.8333, 0.1229], ["C", 0.0, 0.3333, 0.1229], ["Si", 0.1667, 0.6667, 0.1639], ["Si", 0.3333, 0.0, 0.1639], ["Si", 0.1667, 0.1667, 0.1639], ["Si", 0.3333, 0.5, 0.1639], ["Si", 0.5, 0.8333, 0.1639], ["Si", 0.5, 0.3333, 0.1639], ["Si", 0.6667, 0.6667, 0.1639], ["Si", 0.8333, 0.0, 0.1639], ["Si", 0.6667, 0.1667, 0.1639], ["Si", 0.8333, 0.5, 0.1639], ["Si", 0.0, 0.8333, 0.1639], ["Si", 0.0, 0.3333, 0.1639], ["C", 1.0, 0.5, 0.1774], ["C", 0.1667, 0.8333, 0.1774], ["C", 0.0, 0.0, 0.1774], ["C", 0.1667, 0.3333, 0.1774], ["C", 0.3333, 0.6667, 0.1774], ["C", 0.3333, 0.1667, 0.1774], ["C", 0.5, 0.5, 0.1774], ["C", 0.6667, 0.8333, 0.1774], ["C", 0.5, 1.0, 0.1774], ["C", 0.6667, 0.3333, 0.1774], ["C", 0.8333, 0.6667, 0.1774], ["C", 0.8333, 0.1667, 0.1774], ["Si", 1.0, 0.5, 0.2185], ["Si", 0.1667, 0.8333, 0.2185], ["Si", 0.0, 0.0, 0.2185], ["Si", 0.1667, 0.3333, 0.2185], ["Si", 0.3333, 0.6667, 0.2185], ["Si", 0.3333, 0.1667, 0.2185], ["Si", 0.5, 0.5, 0.2185], ["Si", 0.6667, 0.8333, 0.2185], ["Si", 0.5, 1.0, 0.2185], ["Si", 0.6667, 0.3333, 0.2185], ["Si", 0.8333, 0.6667, 0.2185], ["Si", 0.8333, 0.1667, 0.2185], ["C", 0.1667, 0.6667, 0.2322], ["C", 0.3333, 0.0, 0.2322], ["C", 0.1667, 0.1667, 0.2322], ["C", 0.3333, 0.5, 0.2322], ["C", 0.5, 0.8333, 0.2322], ["C", 0.5, 0.3333, 0.2322], ["C", 0.6667, 0.6667, 0.2322], ["C", 0.8333, 0.0, 0.2322], ["C", 0.6667, 0.1667, 0.2322], ["C", 0.8333, 0.5, 0.2322], ["C", 0.0, 0.8333, 0.2322], ["C", 0.0, 0.3333, 0.2322], ["H", 0.1667, 0.6667, 0.2554], ["H", 0.3333, 0.0, 0.2554], ["H", 0.1667, 0.1667, 0.2554], ["H", 0.3333, 0.5, 0.2554], ["H", 0.5, 0.8333, 0.2554], ["H", 0.5, 0.3333, 0.2554], ["H", 0.6667, 0.6667, 0.2554], ["H", 0.8333, 0.0, 0.2554], ["H", 0.6667, 0.1667, 0.2554], ["H", 0.8333, 0.5, 0.2554], ["H", 0.0, 0.8333, 0.2554], ["H", 0.0, 0.3333, 0.2554], ["O", 0.6014, 0.4421, 0.8166], ["O", 0.3279, 0.3206, 0.6816], ["Y", 0.884, 0.0649, 0.7237], ["La", 0.0989, 0.4952, 0.7356], ["O", 0.4244, 0.1252, 0.6951], ["O", 0.0417, 0.6126, 0.9067], ["La", 0.6623, 0.0787, 0.9342], ["O", 0.0436, 0.7467, 0.8108], ["O", 0.6586, 0.8362, 0.6321], ["O", 0.677, 0.8557, 0.9643], ["O", 0.8405, 0.309, 0.9125], ["O", 0.2113, 0.7362, 0.7494], ["O", 0.6724, 0.327, 0.6298], ["O", 0.6599, 0.3187, 0.9613], ["La", 0.0549, 0.7424, 0.8654], ["La", 0.4423, 0.2938, 0.9211], ["La", 0.0622, 0.3405, 0.9289], ["O", 0.8452, 0.5174, 0.8521], ["O", 0.422, 0.0073, 0.8212], ["O", 0.9958, 0.0922, 0.6833], ["O", 0.863, 0.8015, 0.8664], ["La", 0.9873, 0.9055, 0.7857], ["La", 0.2588, 0.7401, 0.7995], ["O", 0.0648, 0.8121, 0.6931], ["Y", 0.8301, 0.8441, 0.6574], ["O", 0.8588, 0.1711, 0.9649], ["La", 0.2852, 0.2713, 0.7299], ["O", 0.9905, 0.4751, 0.6308], ["O", 0.3711, 0.5346, 0.7354], ["La", 0.5145, 0.5395, 0.781], ["La", 0.5025, 0.7867, 0.7328], ["O", 0.7201, 0.0205, 0.8498], ["O", 0.0118, 0.4996, 0.9635], ["La", 0.0637, 0.9646, 0.9385], ["O", 0.1483, 0.011, 0.7467], ["La", 0.6626, 0.5624, 0.8612], ["O", 0.5076, 0.0047, 0.7488], ["O", 0.9936, 0.0005, 0.6289], ["La", 0.2581, 0.7625, 0.9322], ["O", 0.56, 0.1429, 0.8909], ["La", 0.3723, 0.2173, 0.8245], ["O", 0.305, 0.1445, 0.9626], ["La", 0.5876, 0.9883, 0.6636], ["La", 0.8337, 0.6531, 0.7206], ["O", 0.0814, 0.0759, 0.8243], ["O", 0.4948, 0.7591, 0.7864], ["La", 0.8504, 0.5046, 0.7961], ["O", 0.7997, 0.263, 0.8072], ["O", 0.347, 0.6572, 0.9646], ["La", 0.357, 0.5371, 0.6656], ["O", 0.8066, 0.1433, 0.6303], ["O", 0.8448, 0.6845, 0.9622], ["La", 0.6322, 0.2541, 0.728], ["La", 0.0311, 0.2651, 0.7989], ["O", 0.6535, 0.5038, 0.9098], ["O", 0.4814, 0.3235, 0.7583], ["O", 0.837, 0.0178, 0.7729], ["O", 0.4928, 0.476, 0.9639], ["O", 0.4993, 0.8367, 0.91], ["O", 0.3238, 0.6722, 0.631], ["La", 0.4742, 0.9298, 0.8663], ["O", 0.8436, 0.6821, 0.6321], ["O", 0.1526, 0.8332, 0.9661], ["Y", 0.5336, 0.3414, 0.6592], ["O", 0.7313, 0.8272, 0.7046], ["O", 0.1672, 0.3066, 0.9663], ["O", 0.1675, 0.3349, 0.6315], ["O", 0.3001, 0.3936, 0.8112], ["O", 0.7827, 0.6758, 0.7694], ["O", 0.4714, 0.9808, 0.9647], ["O", 0.4801, 0.0051, 0.6278], ["O", 0.3791, 0.8022, 0.693], ["Y", 0.8413, 0.5028, 0.9345], ["O", 0.0236, 0.289, 0.8568], ["La", 0.1224, 0.6796, 0.658], ["O", 0.1895, 0.9277, 0.9045], ["La", 0.5444, 0.663, 0.9334], ["O", 0.1199, 0.4752, 0.6849], ["O", 0.5036, 0.5, 0.6317], ["O", 0.0816, 0.4979, 0.7896], ["La", 0.2618, 0.4643, 0.8601], ["La", 0.1874, 0.0652, 0.6623], ["O", 0.3513, 0.1846, 0.6285], ["Y", 0.9811, 0.2788, 0.6587], ["O", 0.8608, 0.4669, 0.7433], ["La", 0.7943, 0.2818, 0.8634], ["O", 0.9876, 0.0901, 0.9089], ["O", 0.4119, 0.3363, 0.867], ["O", 0.7635, 0.1509, 0.7018], ["O", 0.6685, 0.4551, 0.6977], ["La", 0.6361, 0.0212, 0.7956], ["O", 0.0668, 0.2641, 0.7461], ["Y", 0.2766, 0.9238, 0.7233], ["Y", 0.9311, 0.0338, 0.8634], ["O", 0.3202, 0.4723, 0.9084], ["O", 0.17, 0.8671, 0.6291], ["O", 0.2671, 0.6956, 0.8518]]}, "definitions": "The barrier for holes is the channel's valence edge less the insulator's, and that for electrons is the insulator's conduction edge less the channel's. By our own rule, the glass's valence edge passes over one filled level for every 20 anions, which in oxides usually puts it 0.2 to 0.7 eV under the highest, and with nitrogen can put it further. Its conduction edge passes over up to as many empty levels that are spread over fewer than ten atoms.", "notes_on_the_results": {"caveats": ["Half or more of this design's stacks partly crystallised, so its mean barriers aren't those of a wholly amorphous insulator."]}, "run_times": ["r²SCAN and HSE06 on the channel's crystal (8 atoms): 8 s on 16 vCPUs (Intel Xeon).", "melt, quench and vibrations of the glass with PET-MAD, 6 runs (90 atoms): 1,531 to 1,682 s each on 4 vCPUs (AMD EPYC).", "r²SCAN relaxation of the glass in the DFT code, 6 runs (90 atoms): 115 to 492 s each on 16 vCPUs (AMD EPYC).", "levels of the glass in the DFT code, once with HSE06 and twice with dielectric-dependent PBE0, 6 runs (90 atoms): 257 to 524 s each on 16 vCPUs (AMD EPYC, Intel Xeon).", "melt and quench of the insulator on the channel with PET-MAD, 10 runs (265 atoms): 1,105 to 1,538 s each on 16 vCPUs (AMD EPYC).", "r²SCAN relaxation of the stack in the DFT code, 10 runs (361 atoms): 191 to 703 s each on 16 vCPUs (AMD EPYC, Intel Xeon)."]}